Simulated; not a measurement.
{"formula": "Hg2(AsO4)F", "space_group": "C2/c", "property": "point defect", "of": {"defect": "As vacancy"}, "method": {"name": "DD-RSH-CAM supercell at one k-point, with the atoms held where r²SCAN left them after a search in PBEsol, and corrected for its size", "program": "VASP 6.6.1, with our DFT code for the band gap and the permittivities, and pydefect 0.10.1 for the correction"}, "notes": ["Charges from +3 to −5 were calculated, in a supercell of 96 atoms whose images lie 11.8 Å apart. There, at one mean-value k-point, away from Γ, VASP relaxed 75 defect structures with PBEsol, and then, with r²SCAN, the best at each charge that the defect held. A relaxation stops, often at its first step in the second functional, once it is predicted to gain under 4 meV more in the first or 8 meV in the second, and that gain is counted. One that runs out of steps may have up to 50 meV left. The size correction (after Kumagai and Oba) uses a static permittivity of 10.7 to 15.9 by axis.", "Only the nearest neighbours are listed, so longer bonds may be left out.", "In our tests on nine oxides of Zn, Cd or main-group metals, DD-RSH-CAM's gap was always wider than the measured one, by 0.7 eV on average. So this gap may be too wide, and levels may lie nearer one edge or both than is given.", "The remaining notes are on the crystal's structure and ground state.", "The gap in r²SCAN is typically 20 to 30% too narrow, by our tests."], "caution": "Some of these results are doubtful; see the notes after them.", "values": {"host_band_gap_eV": 3.75, "stable_charges": null, "transition_levels": [{"charges": "+2/0", "above_valence_band_eV": null, "below_conduction_band_eV": null}, {"charges": "0/-1", "above_valence_band_eV": 3.34, "below_conduction_band_eV": 0.41}, {"charges": "-1/-2", "above_valence_band_eV": 3.69, "below_conduction_band_eV": 0.06}]}, "structure": {"cell": {"a": 14.915, "b": 6.748, "c": 11.815, "beta": 124.04}, "sites": [["Hg", "8f", 0.0527, 0.2473, 0.4868], ["Hg", "8f", 0.1518, 0.3871, 0.8414], ["As", "8f", 0.1777, 0.1076, 0.3053], ["O", "8f", 0.0852, 0.0593, 0.1381], ["O", "8f", 0.1358, 0.2995, 0.3575], ["O", "8f", 0.1878, 0.0847, 0.904], ["O", "8f", 0.2034, 0.3414, 0.6752], ["F", "8f", 0.0124, 0.4147, 0.8913]], "relaxed_in": "r²SCAN", "starting_structure": "a guess, made by putting other elements into another crystal's structure, and relaxing or resizing it with learned potentials"}, "ground_state": {"method": "r²SCAN", "program": "our DFT code", "energy_above_hull_meV_per_atom": 0, "magnetic_order": "none"}, "notes_on_the_results": {"notes": ["VASP then ran DD-RSH-CAM on nine of the defect's structures and on the perfect cell, with the atoms held. Those are the states that were stable in r²SCAN or might become so, and the hybrid hasn't tested any other charge. The valence-band top is the perfect cell's highest level, moved by r²SCAN's step from its k-point to the true top, and the gap of 3.7 eV is DD-RSH-CAM's by our DFT code. These values leave out spin–orbit coupling, which narrows the ground state's gap by 0.05 eV. DD-RSH-CAM's share of exact exchange falls from 100% at short range to 26% at long range, which is the inverse of the crystal's electronic permittivity, and is half way between at 0.4 Å.", "At a charge of +1 it was run only without spin, between two states that have spin. So a lower state there may have been missed, and the level that skips it isn't settled.", "As the Fermi level rises through the gap, the defect's charge seems to go from +2 to 0, then −1, then −2. (+2/0) isn't settled, and came out 2.62 eV above the valence-band top and 1.12 eV below the conduction-band bottom. It takes more than one electron at once, but there the charge +1 lies 0.05 eV higher, so near that a negative U isn't shown. (0/−1) lies 3.34 eV above the valence-band top and 0.41 eV below the conduction-band bottom. (−1/−2) lies 3.69 eV above the valence-band top and 0.06 eV below the conduction-band bottom.", "Counting from the valence-band top, the study from r²SCAN's energies, in HSE06's gap of 2.2 eV, has (+3/+2) at 0.29 eV; (+2/0) at 1.54 eV; (0/−1) at 1.82 eV; (−1/−2) at 2.18 eV. That puts (+3/+2) 1.91 eV, (+2/0) 0.66 eV, (0/−1) 0.39 eV and (−1/−2) 0.03 eV below HSE06's conduction-band bottom.", "At a charge of −2, with one unpaired electron and 94% of the atoms' spin on two O, one Hg atom nearby moves 2.3 Å towards the site, and then has 2 O at 2.03 to 2.08 Å, while one other Hg atom moves 1.6 Å towards the site, and two O have formed a bond of 1.29 Å. At a charge of −1, one O atom nearby moves 2.1 Å, into the empty site, and then has 2 O at 1.37 to 1.45 Å. At a charge of 0, with one unpaired electron and 80% of the atoms' spin on two O, one O atom nearby moves 1.9 Å, into the empty site, and then has 2 O at 1.34 Å. At a charge of +2, with one unpaired electron and 70% of the atoms' spin on two O, one O atom nearby moves 1.9 Å, into the empty site, and then has 1 O at 1.27 Å, while one other O atom moves 1.6 Å, and 4 atoms have between them formed 2 O–O bonds of 1.26 Å.", "At a charge of +3, DD-RSH-CAM leaves a force of 4.1 eV/Å, net of any in the perfect cell, on an atom of a localised state that misses being stable by 0.23 eV, so that state might gain up to some tenths of an eV by relaxing.", "At a charge of −3 or above, the vacancy's holes can bond the anions around it in many ways. So further starting structures brought those anions together, or moved one towards the empty site. The most promising new structures, if any, were also relaxed in r²SCAN, and count where it finds them clearly lower. A still lower one isn't ruled out. That near the conduction-band bottom, and at so high a charge, (−1/−2) may not lie in the gap at all, given the error of the correction for the cell's size."], "on_the_method": {"known_error": "This sort of defect wasn't checked systematically, but donors' levels deeper than 0.1 eV were 0.4 eV from measured ones on average, and anion vacancies' 0.2 eV."}}, "run_times": {"this_property": ["Our DFT code, r²SCAN DFPT permittivity and Born charges with their ground state (32 atoms, 60 k-points, further k-points of its own for the field's response): 4.3 min on 16 vCPUs (Intel Xeon).", "Our DFT code, RPA@r²SCAN dielectric matrix at one q-point with its ground state (32 atoms, 3 k-points, 2,056 empty bands, 150 eV screening cutoff): 2.5 min on 16 vCPUs (Intel Xeon).", "Our DFT code, DD-RSH-CAM single point (32 atoms, 45 k-points): 4.5 min on 32 vCPUs (Intel Xeon).", "Our DFT code, DD-RSH-CAM's screened stand-in single point with band energies (32 atoms, 45 k-points, bands at 1 k-point): 7.1 min on 32 vCPUs (Intel Xeon).", "Our DFT code, r²SCAN single point (32 atoms, 24 k-points): 27 s on 4 vCPUs (Intel Xeon).", "Our DFT code, r²SCAN single point (32 atoms, 72 k-points): 18 s on 16 vCPUs (Intel Xeon).", "Our DFT code, HSE06 single point with band energies (32 atoms, 45 k-points, bands at 1 k-point): 8.7 min on 32 vCPUs (Intel Xeon).", "Our DFT code, r²SCAN single point with band energies (32 atoms, 45 k-points, bands at 4 k-points): 13 s on 16 vCPUs (AMD EPYC).", "Our DFT code, r²SCAN DFPT Γ-point phonons, permittivity and Born charges with their ground state (32 atoms, 60 k-points, further k-points of its own for the field's response): 14 min on 16 vCPUs (Intel Xeon).", "pydefect, finite-size charge corrections, 95 runs: 2 to 4 s each on 4 vCPUs, summing to 4.0 min.", "Its runs, timed or not, include those on the perfect crystal, and the semilocal search for the defect's structures."]}}